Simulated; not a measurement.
{"formula": "Y4SnSbSe2", "space_group": "P2/m", "property": "relaxed structure and formation energy", "method": {"name": "r²SCAN+rVV10", "program": "dft"}, "notes": ["A learned potential took the relaxation's first steps, and DFT finished it. No distortion of lower symmetry was looked for, except any that an order of spins or orbitals brings, so the crystal may be unstable against one.", "The values with spin–orbit coupling rest on a further run, with no atom moved. All the others leave it out.", "The hull is built from a list of measured and predicted phases of these elements, in the same method. Most of those were relaxed by a learned potential and then loosely by DFT, which in a few left the potential's cell as it was.", "In our tests the cohesive energies of 22 transition metals missed by 0.4 eV per atom on average, and a compound carries its elements' errors in proportion.", "The states at the Fermi level are averaged over about 0.1 eV.", "A label such as Y1 counts that element's sites, in the structure's order.", "Our list of phases has no other structure of this formula, so none was compared."], "structure": {"cell": {"a": 7.316, "b": 4.235, "c": 7.354, "beta": 109.57}, "sites": [["Y", "2m", 0.2552, 0, 0.7553], ["Y", "2n", 0.2548, 0.5, 0.2492], ["Sn", "1a", 0, 0, 0], ["Sb", "1f", 0, 0.5, 0.5], ["Se", "1e", 0.5, 0.5, 0], ["Se", "1g", 0.5, 0, 0.5]], "relaxed_in": "r²SCAN+rVV10", "before_relaxation": {"source": "a calculated one from the Alexandria database", "space_group": "P2/m", "cell": {"a": 7.359, "b": 4.26, "c": 7.376, "beta": 109.47}, "sites": [["Y", "2m", 0.2566, 0, 0.755], ["Y", "2n", 0.2561, 0.5, 0.2497], ["Sn", "1a", 0, 0, 0], ["Sb", "1f", 0, 0.5, 0.5], ["Se", "1e", 0.5, 0.5, 0], ["Se", "1g", 0.5, 0, 0.5]]}}, "values": {"formation_energy_eV_per_atom": -1.613, "energy_above_hull_meV_per_atom": 22, "cohesive_energy_eV_per_atom": 5.24, "band_gap_eV": 0.0, "states_at_fermi_level_per_eV_per_atom": 0.24, "unenhanced_sommerfeld_coefficient_mJ_per_K2_per_mol_of_atoms": 0.58, "density_g_per_cm3": 5.83, "volume_Å3_per_atom": 26.84, "magnetic_order": "none", "formation_energy_with_spin_orbit_eV_per_atom": -1.615, "band_gap_with_spin_orbit_eV": 0.0, "states_at_fermi_level_with_spin_orbit_per_eV_per_atom": 0.25, "dimensions_of_bonding": 3, "is_polar": false, "nearest_neighbours_Å": {"Y–Se": 2.96, "Y–Sn": 3.0, "Y–Sb": 3.02}, "neighbours": {"Y1": "3 Se (2 at 2.96 and 1 at 3.00 Å), 1 Sn at 3.00 Å and 2 Sb at 3.02 Å", "Y2": "3 Se (1 at 2.96 and 2 at 2.98 Å), 2 Sn at 3.00 Å and 1 Sb at 3.03 Å", "Sn": "6 Y at 3.00 Å [octahedron]", "Sb": "6 Y (4 at 3.02 and 2 at 3.03 Å) [octahedron]", "Se1": "6 Y at 2.96 Å [SeY₆ octahedron]", "Se2": "6 Y (4 at 2.98 and 2 at 3.00 Å) [SeY₆ octahedron]"}, "lowest_mixture_of_other_formulas": [{"formula": "Y3SnSe2", "space_group": "C2/c", "share_of_atoms": 0.667, "formation_energy_eV_per_atom": -1.709, "structure_is_from": "Alexandria"}, {"formula": "Y6Sb5Se", "space_group": "C2/m", "share_of_atoms": 0.3, "formation_energy_eV_per_atom": -1.53, "structure_is_from": "Alexandria"}, {"formula": "Y5Sn3Se", "space_group": "P6_3/mcm", "share_of_atoms": 0.025, "formation_energy_eV_per_atom": -1.234, "structure_is_by_analogy": true}, {"formula": "YSn2", "space_group": "Cmcm", "share_of_atoms": 0.008, "formation_energy_eV_per_atom": -0.69, "structure_is_from": "the Materials Project"}], "energy_above_that_mixture_meV_per_atom": 22}, "notes_on_the_results": {"notes": ["Through its 3 Se, each Y shares edges with 3 Y, and corners with 9 Y (Y–Se–Y 90 to 180°). That count leaves out Sn and Sb.", "The formation energy is relative to hcp Y (ferromagnetic in r²SCAN+rVV10, unlike the real metal; the moments lower that metal by about 40 meV per Y atom), grey Sn, rhombohedral Sb and trigonal Se.", "No lower state came from starting with parallel spins."], "on_the_method": {"known_error": "On compounds with a large volume per atom in our tests, it missed measured formation enthalpies by 0.06 eV per atom and volumes by 1.7% on average. Its competing phases and elements may have used any of our builds. Put on one zero, their energies agreed within 0.13 meV per atom in nine of ten, but about one magnetic run in fifty ended in another state."}}, "run_times": {"relaxation_and_ground_state": ["The learned potential PET-MAD, first guess at the structure, which DFT may not use (8 atoms): 14 s on 4 vCPUs (AMD EPYC).", "r²SCAN+rVV10 single point, 2 runs (8 atoms): 16 s (144 k-points, light settings) and 17 s (48 k-points, spin-polarised) on 4 vCPUs (Intel Xeon).", "r²SCAN+rVV10 single point, 3 runs (8 atoms): from 5 s (144 k-points, spin-polarised, light settings) to 14 s (420 k-points) on 16 vCPUs, summing to 26 s.", "r²SCAN+rVV10 relaxation (8 atoms, 168 k-points, 4 steps): 6 s on 16 vCPUs (AMD EPYC).", "r²SCAN+rVV10 single point with band energies (8 atoms, 224 k-points, bands at 299 k-points): 23 s on 16 vCPUs (Intel Xeon).", "r²SCAN+rVV10 single point with density of states (8 atoms, 96 k-points, 768-point k-mesh for the density of states): 17 s on 16 vCPUs (Intel Xeon).", "r²SCAN+rVV10+SOC single point with density of states (8 atoms, 96 k-points, 768-point k-mesh for the density of states): 1.7 min on 16 vCPUs (Intel Xeon).", "Together these used 50 vCPU-minutes."]}}